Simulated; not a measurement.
{"formula": "Y8IrGe3Te4", "space_group": "R-3m", "property": "electric field gradients and quadrupole couplings", "method": {"name": "r²SCAN+rVV10", "program": "dft", "known_error": "These runs use's own PAW data, which differ from the ground state's."}, "notes": ["The gradients are for atoms at rest. Vzz is the tensor's principal value of largest size. A coupling is the size of eQVzz/h, for the isotope's tabulated quadrupole moment Q (Stone, IAEA, INDC(NDS)-0833, 2021). A site's number counts its element's sites in the structure's order.", "Spin–orbit coupling is left out, which can move the gradients at and beside Ir and Te. In our tests it moved some heavy elements' by next to nothing, and Bi's in Bi₂Se₃ by over half."], "caution": "Some of these results are doubtful; see the notes after them.", "values": {"sites": {"Y1": {"Vzz_1e21_V_per_m2": 0.4, "asymmetry": 0.0}, "Y2": {"Vzz_1e21_V_per_m2": 2.47, "asymmetry": 0.22}, "Ir": {"Vzz_1e21_V_per_m2": -2.39, "asymmetry": 0.0, "Vzz_axis": "along c", "isotope": "191Ir", "quadrupole_coupling_size_MHz": 47.2, "highest_NQR_line_MHz": 23.6}, "Ge": {"Vzz_1e21_V_per_m2": -1.48, "asymmetry": 0.95, "isotope": "73Ge", "quadrupole_coupling_size_MHz": 7.0, "highest_NQR_line_MHz": 1.08}, "Te1": {"Vzz_1e21_V_per_m2": 1.29, "asymmetry": 0.0}, "Te2": {"Vzz_1e21_V_per_m2": 3.5, "asymmetry": 0.57}}}, "structure": {"cell": {"a": 8.397, "c": 21.337}, "sites": [["Y", "6c", 0, 0, 0.26], ["Y", "18h", 0.1639, 0.8361, 0.0716], ["Ir", "3a", 0, 0, 0], ["Ge", "9e", 0.5, 0, 0], ["Te", "3b", 0, 0, 0.5], ["Te", "9d", 0.5, 0, 0.5]], "relaxed_in": "r²SCAN+rVV10", "starting_structure": "a calculated one from the Alexandria database"}, "ground_state": {"method": "r²SCAN+rVV10", "program": "dft", "energy_above_hull_meV_per_atom": 50, "magnetic_order": "none"}, "notes_on_the_results": {"notes": ["At Ir, a coarser mesh of k-points changes the gradient by 22%.", "By Löwdin's projections in the DFT code, Ir's d orbitals hold 8.30 electrons, and dxy + dx²−y² − (dxz + dyz)/2 − dz² is −0.02, with z along the axis of Vzz. These counts move charge from anions to cations, so they compare only between sites with like neighbours, and to about 0.03 electron. A positive imbalance makes Vzz more positive, but uneven p orbitals, which aren't counted, often outweigh it.", "The gradient at Ir is less sure than the known error says.", "At Y1, Y2, Ge, Te1 and Te2, a coarser mesh of k-points may change the gradient by up to a quarter, or by 0.04 × 10²¹ V/m² where it is small.", "Where the asymmetry is near 1, Vzz's sign and axis say little."]}, "run_times": {"this_property": ["r²SCAN+rVV10 single point with electric field gradients (16 atoms, 448 k-points): 5.6 min on 4 vCPUs (Intel Xeon).", "r²SCAN+rVV10 single point with electric field gradients on a coarser k-mesh as a check (16 atoms, 6×6×6 k-mesh): 61 s on 4 vCPUs (Intel Xeon).", "r²SCAN+rVV10 single point (16 atoms, 8×8×8 k-mesh): 40 s on 16 vCPUs (Intel Xeon).", "Together these used 37 vCPU-minutes."]}}